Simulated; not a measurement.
{"formula": "ReCl3", "space_group": "R-3m", "property": "relaxed structure and ground state", "method": {"name": "r²SCANh", "program": "dft", "in_general": "The crystal is relaxed with density functional theory in a plane-wave PAW code, using r²SCANh, a hybrid of r²SCAN with a tenth of exact exchange, with spin. DFT starts from a learned potential's guess (PET-MAD or PET-OMat) where that lies near the starting structure, and from the starting structure too where the guess goes far. A few collinear magnetic orders are tried wherever a moment survives, and the relaxation keeps the starting symmetry unless such an order lowers it. All this is at 0 K, for perfectly ordered crystals, without zero-point energy, spin–orbit coupling, a Hubbard U or long-range dispersion forces. Here r²SCAN relaxes each crystal first and searches its magnetic orders. r²SCANh then relaxes it again on a coarser k-mesh, and its energy is corrected to the usual mesh by the change that r²SCAN shows between the two. That leaves an error of about 2 meV per atom in an insulator, and up to 20 in a metal. Where both functionals give a crystal no moments and a gap of over 0.15 eV, and r²SCAN shows that the coarser mesh displaces its structure, that is corrected in the same way."}, "structure": {"cell": {"a": 10.252, "c": 21.837}, "sites": [["Re", "18h", 0.0781, 0.9219, 0.2776], ["Cl", "18h", 0.1056, 0.8944, 0.1772], ["Cl", "18h", 0.1062, 0.8938, 0.384], ["Cl", "18h", 0.1562, 0.8438, 0.721]], "relaxed_in": "r²SCANh", "starting_structure": "a measured one from the Crystallography Open Database", "before_relaxation": {"space_group": "R-3m", "cell": {"a": 10.33, "c": 20.36}, "sites": [["Re", "18h", 0.0803, 0.9197, 0.2738], ["Cl", "18h", 0.0957, 0.9043, 0.1622], ["Cl", "18h", 0.1041, 0.8959, 0.3898], ["Cl", "18h", 0.1585, 0.8415, 0.7213]]}}, "values": {"volume_Å3_per_atom": 27.61, "density_g_per_cm3": 4.4, "formation_energy_eV_per_atom": -0.876, "band_gap_eV": 1.65, "least_direct_gap_eV": 1.7, "magnetic_order": "none"}, "measured": ["Measured at an unlisted temperature: a = 10.330 Å and c = 20.360 Å (Cotton and Mague, Inorganic Chemistry 3, 1402, 1964; COD 4343759). The relaxed volume is 5.6% larger. In the measured cell, the relaxed fractional coordinates put the farthest atom 0.35 Å from its measured place. One Re atom's 2 nearest Re in the measured crystal lie at a mean of 2.49 Å, and in the relaxed one the same atoms lie at a mean of 2.40 Å. Either the calculation or the measurement may be at fault, since published coordinates are often much less sure than the cell."], "notes_on_the_results": {"notes": ["Relaxed ReCl₃: space group R-3m, 24 atoms in the primitive cell, 27.61 Å³ per atom, 4.40 g/cm³", "Neighbours: Re has 5 Cl at 2.25 to 2.65 Å and 2 Re at 2.40 Å. Cl1 has 1 Re at 2.25 Å. Cl2 has 2 Re at 2.38 and 2.65 Å (105° apart). Cl3 has 2 Re at 2.40 Å (60° apart).", "The strongest bonds, judged by their lengths, form layers, and the shortest contact between those is Cl–Cl at 3.83 Å.", "DFT ends in this structure both from the starting structure and from a learned potential's guess. Those two relaxations were in r²SCAN, from whose result r²SCANh went on.", "Formation energy: −0.876 eV per atom, from hcp Re (space group P6_3/mmc) and Cl₂ molecules.", "Magnetism: no moments. No lower state with moments came from a search in r²SCAN.", "r²SCAN had relaxed the crystal to 27.68 Å³ per atom.", "Band gap (r²SCANh): 1.65 eV, indirect, from a point near k = (0.35, 0.29, 0.46) to the zone-boundary point k = (0, 0, 1.5). The least direct gap is 1.70 eV, at a point near k = (0.25, 0.5, 0.4). On this structure r²SCAN's gap is 1.14 eV, and its least direct gap is 1.19 eV. Here k is in the reciprocal axes of the conventional cell."]}, "run_times": {"this_calculation": ["r²SCAN single point, 5 runs (24 atoms): from 9 s (16 k-points, light settings) to 24 s (4×4×4 k-mesh) on 4 vCPUs (AMD EPYC), summing to 87 s.", "r²SCAN single point (24 atoms, 16 k-points, spin-polarised, light settings): 19 s on 16 vCPUs (AMD EPYC).", "r²SCAN relaxation, 4 runs (24 atoms): from 6 s (3×3×3 k-mesh, 4 steps) to 16 s (3×3×3 k-mesh, 8 steps) on 16 vCPUs (AMD EPYC), summing to 39 s.", "r²SCANh relaxation (24 atoms, 2×2×2 k-mesh, 6 steps): 48 s on 16 vCPUs (AMD EPYC).", "r²SCAN single point with band energies, 3 runs (24 atoms, 3×3×3 k-mesh): from 6 s (bands at 15 k-points) to 11 s (bands at 40 k-points) on 16 vCPUs (AMD EPYC), summing to 25 s.", "r²SCANh single point with band energies (24 atoms, 3×3×3 k-mesh, bands at 3 k-points): 44 s on 32 vCPUs (AMD EPYC).", "Together these used 64 vCPU-minutes."]}}